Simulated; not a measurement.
{"step": "cyclo[CH(O)CHCHCHCH]* + O* → cyclo[CCHCH(O)CHCH]* + OH*", "face": "Rh(100)", "about": "Part of a network of reactions for the thermal atomic layer deposition of Rh on itself. The slab was cut from the crystal at rev-vdW-DF2's lattice (a = 3.811 Å), and is 7.6 Å thick, with its lowest 60% of atoms held. In rev-vdW-DF2 its surface energy is 14% above that of the lowest face that was tried, (111). In rev-vdW-DF2's tests of this slab with Cl, CO and an adatom, a finer k-mesh than the energies' moved an energy of adsorption by up to 0.01 eV (0.6%), a wider cell (where the site was the same) by 0.007 eV (0.4%), and more held layers by 0.02 eV (1.1%), where the percentages are of those energies' mean size.", "method": "Plane-wave PAW DFT in our DFT code. rev-vdW-DF2 made the structures and vibrations, from starts that learned potentials proposed, and r²SCAN+rVV10, optB88-vdW and RPBE are single points on those structures. optB88-vdW is close kin to rev-vdW-DF2, so their agreement shows little, and RPBE has no dispersion, so it binds large fragments too weakly. A star marks what is adsorbed. Each fragment is alone in its cell on a clean face, where a film that grows is crowded and rough. Energies are electronic, with no zero-point energy unless they say so. The slab is Rh80, with its lowest 48 atoms held, in a cell of 1.16 nm² by 25 Å, with a dipole correction. Its k-mesh is 2×2 shifted for structures and 3×3 for energies, which are extrapolated from a Gaussian smearing of 0.2 eV. Each energy had a search for lower electronic states. rev-vdW-DF2's also tested for a magnet, and the other methods have spin only where it found one. Wavenumbers are with the slab held still, so by the reduced mass the stretch of a bond to one of its atoms is too low, by up to about half where that atom is much the lighter. Reactants and products are each at their lowest found, and apart, from runs that aren't among those timed here. Atoms count as bonded within 1.22 times the sum of their covalent radii plus 0.1 Å, and hollows of different stacking aren't told apart.", "search": "The learned potential PET-MAD began 18 scans and 40 guesses with the bonds half made, and refined the lowest, which it also tried at 24 other places. Another learned potential climbed from 32 copies of the lowest tops. DFT tried 2 of the lowest paths, and a lower one may exist. Moves between sites and conformers are taken to be faster than the step. One calculator jumped between all these structures, which is the likely cause of any warning on its trajectory's energy.", "known_errors": ["Against 15 barriers of small molecules on Ru, Rh, Ir and NiAl, derived from measurements (three are those of functionals that match molecular beams, one of them RPBE), the mean absolute error was 0.41 eV (46% of the mean size) in rev-vdW-DF2, 0.50 (55%) in r²SCAN+rVV10, 0.35 (39%) in optB88-vdW and 0.16 (18%) in RPBE. On average rev-vdW-DF2 put the 7 from the gas 0.56 eV (77%) too low, the 5 splittings on the surface 0.29 eV (31%) too low and the 3 recombinations 0.28 eV (22%) too high. In rev-vdW-DF2, 29 differences between them of over 0.2 eV (0.87 on average) were 58% off, and 86% had the right sign. So rev-vdW-DF2 missed our pass mark (0.2 eV and 25%, with differences under 50% off and 85% right in sign). RPBE met it. Trends between faces are barely tested. No measured case had a halogen, a precursor or a large ligand, or was on Mo or a silicide.", "A random 162 steps were searched again on PET-MAD alone, about three times as hard and from another seed. In rev-vdW-DF2 its top was over 0.1 eV lower (about 14% of a typical barrier) in 24, and that much higher in 11. Only 10 of the lower ones were converged saddles that lead to the products, and those were at most 0.5 eV lower.", "As a test of the program alone, VASP made r²SCAN+rVV10 single points on the same structures for 1099 steps of smaller fragments without spin. Its barriers differed from our DFT code's by a mean 0.004 eV (0.6% of their mean size), and by at most 0.03."], "outcome": "The top is a saddle that was converged on DFT's forces, with a negative curvature along its mode. DFT relaxations from its two sides gave the structures before and after it. Those could stop at 0.05 eV/Å, so either may be a shelf and no true minimum.", "top_above_the_reactants_eV": {"rev-vdW-DF2": 1.43, "r²SCAN+rVV10": 1.54, "optB88-vdW": 1.52, "RPBE": 1.54, "range": "0.11 eV, 7% of their mean size (0.11 eV without RPBE)"}, "reaction_energy_eV": {"rev-vdW-DF2": 0.42, "r²SCAN+rVV10": 0.42, "optB88-vdW": 0.48, "RPBE": 0.42, "range": "0.06 eV, 14% of their mean size (0.06 eV without RPBE)", "signs": "agree"}, "rates": {"about": "By transition-state theory, at kT/h over the highest in free energy of the top and the two sides, with no tunnelling, diffusion or count of equivalent paths. Where two fragments meet, a constant is per site, and is to be multiplied by both coverages. The adsorbate's atoms vibrate harmonically on a rigid slab, with imaginary modes and those under 50 cm⁻¹ raised to that, which understates the entropy of what is loosely bound.", "°C": [200, 300, 400], "forward": {"rev-vdW-DF2_zero_point_change_to_the_top_eV": -0.15, "rev-vdW-DF2_prefactor_over_the_top_at_300_°C_per_s": "2.9e+12", "log10_rate_constant_per_s": {"rev-vdW-DF2": [-1.2, 1.2, 2.9], "r²SCAN+rVV10": [-2.3, 0.3, 2.1], "optB88-vdW": [-2.1, 0.5, 2.3], "RPBE": [-2.4, 0.3, 2.1], "range": [1.2, 0.9, 0.8], "range_without_RPBE": [1.1, 0.9, 0.8]}}, "backward": {"rev-vdW-DF2_zero_point_change_to_the_top_eV": -0.12, "rev-vdW-DF2_prefactor_over_the_top_at_300_°C_per_s": "4.2e+12", "log10_rate_constant_per_s": {"rev-vdW-DF2": [3.1, 4.8, 6.0], "r²SCAN+rVV10": [2.0, 3.8, 5.2], "optB88-vdW": [2.8, 4.6, 5.8], "RPBE": [1.9, 3.8, 5.1], "range": [1.2, 1.0, 0.9], "range_without_RPBE": [1.1, 1.0, 0.8]}}}, "in_rev-vdW-DF2": {"apart": {"cyclo[CH(O)CHCHCHCH]*": "O to 2 Rh; C to 1 Rh (×4)", "O*": "O to 4 Rh", "OH*": "O to 2 Rh", "cyclo[CCHCH(O)CHCH]*": "O to 2 Rh; C to 1 Rh (×2); C to 2 Rh (×2)"}, "along_the_path": {"before": {"eV_against_the_top_on_the_structures_mesh": -1.33, "parting_C6–H7_Å": 1.1, "forming_H7–O12_Å": 2.99, "bonded": "O to 2 Rh (×2); C to 1 Rh (×4)"}, "top": {"eV_against_the_top_on_the_structures_mesh": 0.0, "parting_C6–H7_Å": 1.4, "forming_H7–O12_Å": 1.33, "bonded": "O to 2 Rh (×2); C to 1 Rh (×3); C to 2 Rh"}, "after": {"eV_against_the_top_on_the_structures_mesh": -0.96, "parting_C6–H7_Å": 2.62, "forming_H7–O12_Å": 0.98, "bonded": "O to 2 Rh (×2); C to 1 Rh (×2); C to 2 Rh (×2)"}}, "at_the_top": {"bonds_to_the_slab_Å": {"O1–Rh(s)": [2.1, 2.11], "C4–Rh(s)": [2.08], "C6–Rh(s)": [2.13, 2.33], "C8–Rh(s)": [2.29], "C10–Rh(s)": [2.1], "O12–Rh(s)": [1.97, 2.01]}, "own_bonds_Å": {"O1–C2": 1.45, "C2–C4": 1.52, "C4–C6": 1.46, "C6–H7": 1.4, "C6–C8": 1.5, "C2–C10": 1.52, "C8–C10": 1.44}, "bader_charge_e": -1.3, "bader_charges_e": {"O1": -0.91, "C2": 0.47, "C4": -0.1, "C6": -0.33, "C8": -0.11, "C10": -0.09, "O12": -0.84}, "work_function_eV": {"clean": 5.37, "with_it": 4.89}, "d_band_centre_of_the_bonded_atoms_when_clean_eV": -1.69, "largest_move_of_a_slab_atom_Å": 0.12, "wavenumbers_cm-1": "1651i 129 152 210 306 330 354 359 383 406 485 489 552 555 705 724 764 840 851 874 913 932 970 1028 1090 1117 1188 1218 1238 1284 1290 1353 2880 2926 3061 3077", "structure_Å": "O1 0.00 0.00 1.65; C2 -0.09 -1.25 2.39; H3 -0.12 -0.94 3.45; C4 -1.32 -2.07 2.01; H5 -2.29 -1.77 2.42; C6 -0.99 -3.45 1.70; H7 -2.29 -3.96 1.70; C8 0.50 -3.54 1.87; H9 1.00 -4.46 2.20; C10 1.05 -2.23 2.15; H11 1.99 -2.11 2.69; O12 -3.59 -3.81 1.47; Rh(s) -1.36 0.33 0.07; Rh(s) 1.40 0.28 0.10; Rh(s) -1.33 -2.29 -0.06; Rh(s) -1.29 -5.09 0.07; Rh(s) 1.39 -2.41 0.09; Rh(s) -4.02 -5.16 0.10; Rh(s) -4.00 -2.40 0.10"}}, "run_times": ["a search for a fragment's poses with the learned potential PET-MAD (91 atoms): 778 s on 16 vCPUs (AMD EPYC).", "a search for a step's saddles with the learned potential PET-MAD (92 atoms): 933 s on 16 vCPUs (Intel Xeon).", "rev-vdW-DF2 search for a saddle and its ends in our DFT code, with the learned potential PET-MAD choosing the steps (92 atoms): 1,177 s on 16 vCPUs (Intel Xeon).", "rev-vdW-DF2 relaxation of a slab in our DFT code (80 atoms): 67 s on 16 vCPUs (Intel Xeon).", "rev-vdW-DF2 single point on a slab in our DFT code, with a search for lower electronic states, 3 runs (80 to 92 atoms): 36 to 599 s each on 16 vCPUs (AMD EPYC).", "r²SCAN+rVV10 single point on a slab in our DFT code, with a search for lower electronic states, 2 runs (80 to 92 atoms): 157 to 232 s each on 16 vCPUs (AMD EPYC).", "optB88-vdW single point on a slab in our DFT code, with a search for lower electronic states, 2 runs (80 to 92 atoms): 129 to 132 s each on 16 vCPUs (Intel Xeon).", "RPBE single point on a slab in our DFT code, with a search for lower electronic states, 2 runs (80 to 92 atoms): 153 to 229 s each on 16 vCPUs (Intel Xeon).", "searches for saddles and their ends with a learned potential, and not DFT (92 atoms): 20 s on one shared H100.", "rev-vdW-DF2 force constants of an adsorbate by finite differences in our DFT code, 2 runs (92 atoms): 815 to 2,640 s each on 16 vCPUs (AMD EPYC, Intel Xeon)."]}